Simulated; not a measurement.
{"formula": "BaFeIrP2", "space_group": "I-4m2", "property": "altermagnetism and spin splitting", "method": {"name": "r²SCAN", "program": "dft", "known_error": "Its classing of a given order agreed with a second analysis for all 137 antiferromagnets in our tests, so it is as sure as the calculated order and structure."}, "notes": ["In the calculated order, spins are opposed in all of the Fe–Fe pairs at 3.96 Å and in none at 5.60 Å. The real crystal's pattern can be another.", "The values leave out spin–orbit coupling.", "The remaining notes are on the crystal's structure and ground state.", "r²SCAN puts the magnetic metals Cr, Fe and Co too low in energy beside many of their compounds, so one that has been made can seem unstable, most of all where that element is among its competing phases.", "r²SCAN can give a metal moments that are too large, or that the real one lacks, and can choose the wrong order."], "caution": "The crystal's structure or ground state is in some doubt; see the notes after the results.", "structure": {"cell": {"a": 3.96, "c": 12.5}, "sites": [["Ba", "2a", 0, 0, 0], ["Fe", "2c", 0, 0.5, 0.25], ["Ir", "2d", 0, 0.5, 0.75], ["P", "4e", 0, 0, 0.3455]], "relaxed_in": "r²SCAN", "starting_structure": "a calculated one from the Open Quantum Materials Database"}, "values": {"is_altermagnet": false, "largest_spin_moment_within_a_sphere_μB": 2.25}, "ground_state": {"method": "r²SCAN", "program": "dft", "energy_above_hull_meV_per_atom": 30, "magnetic_order": "antiferromagnetic"}, "notes_on_the_results": {"notes": ["It isn't an altermagnet, since a translation takes one spin's atoms to the other's, which makes the two spins' bands the same at every k-point. None of the orders that were searched is one.", "The remaining notes are on the crystal's structure and ground state.", "In its magnetic order, a distortion strains the crystal by up to 0.4%, which is averaged out in the structure that is given."]}}